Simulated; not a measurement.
{"formula": "Li2HgHfF8", "space_group": "I-4", "property": "spin–orbit splittings at the band edges", "method": {"name": "r²SCAN with spin–orbit coupling", "program": "dft", "known_error": "In our tests on 11 semiconductors with no atom heavier than tellurium, r²SCAN's split-off energies were typically 5% under the measured ones (in Carrier and Wei, arXiv:cond-mat/0403409), while its gaps are usually too narrow, and its spin splittings have had only one test against measurement (Sakano et al., arXiv:1205.3005)."}, "notes": ["The bands, and so the gap, were made self-consistent with spin–orbit coupling, with no atom moved.", "Coordinates of k are in the reciprocal axes of the conventional cell.", "The remaining notes are on the crystal's structure and ground state.", "The gap of a halide in r²SCAN is typically 25 to 35% too narrow, by our tests.", "With spin–orbit coupling a gap in r²SCAN is usually too narrow, so it needn't be nearer the real one than the gap without."], "values": {"r²SCAN_gap_without_the_coupling_eV": 4.6, "r²SCAN_gap_with_the_coupling_eV": 4.41, "valence_top_at": "near k = (0.18, 0.39, 0.04)", "conduction_bottom_at": "Γ", "valence_spin_splitting_meV": 77, "conduction_spin_splitting_meV": 0, "conduction_spin_splitting_coefficient_α_eV_Å": "under 0.05"}, "structure": {"cell": {"a": 5.107, "c": 10.688}, "sites": [["Li", "2a", 0, 0, 0], ["Li", "2c", 0, 0.5, 0.25], ["Hg", "2b", 0, 0, 0.5], ["Hf", "2d", 0, 0.5, 0.75], ["F", "8g", 0.1434, 0.2868, 0.9099], ["F", "8g", 0.1877, 0.7841, 0.3171]], "relaxed_in": "r²SCAN", "starting_structure": "a calculated one, made by putting other elements into a structure from the Materials Project or the Crystallography Open Database and relaxing it with the learned potential PET-OMat"}, "ground_state": {"method": "r²SCAN", "program": "dft", "energy_above_hull_meV_per_atom": 0, "magnetic_order": "none"}, "notes_on_the_results": {"notes": ["Without the coupling, neither edge is a threefold level that lies clear of the other bands, so no split-off energy is given.", "Spins at the valence edge: the band's two branches lie 77 meV apart. The edge is a valley away from the k-points at which time reversal makes them meet, so it has no linear coefficient. Of such points the band comes nearest to the edge at the zone-boundary point k = (0.5, 0, 0.5), 50 meV lower, near which its branches part by 2αk, with α of 0.29 eV Å roughly along [1 2 −3], 0.11 roughly along [0 3 1], and next to nothing at right angles to both.", "Spins at the conduction edge: the band's two branches lie within 1 meV of each other. Near Γ they have no splitting that is linear in k, or one with a coefficient under 0.05 eV Å."]}, "run_times": {"this_property": ["r²SCAN+SOC single point with band energies (12 atoms, 75 k-points, with a search for the band edges over many further k-points): 30 s on 16 vCPUs (Intel Xeon)."]}}